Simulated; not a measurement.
{"formula": "Ti5Pt6Zn", "space_group": "Immm", "property": "orbital make-up of the electronic states", "method": {"name": "r²SCAN, with Löwdin's projections of the states", "program": "our DFT code", "known_error": "In our tests on 61 crystals, our DFT code and VASP agreed within 0.05 eV on a centre and 1 point on a share nine times in ten, but another choice of orbitals often changes a share by 10 to 60% of itself, and typically moves a centre by 0.1 eV, or by 0.3 for an early metal's d and 0.7 for a metal's p."}, "notes": ["Our DFT code projects the states on free atoms' orbitals, made orthogonal by Löwdin's method, and our own script averages over energy, so counts and shares are approximate.", "A shell's centre is the mean energy of the middle 80% of its filled states, over all its element's atoms, and its marks are the means around their 10% and 90% points. Its count includes its share of the bonds, so a formally empty shell has one too.", "In our tests against measurement (in arXiv:1505.05245 and arXiv:2007.11150), r²SCAN put the d states of Zn and Cd 1.6 to 3.2 eV too high.", "Energies are from the Fermi level, and states are counted down to −12 eV, or −17 for Ti 3d and Zn 3d. A shell may have gaps between its marks, so its centre is a mean and needn't be a level. Weight in a distant band can pull a mark far out, and the centre too.", "Densities of states are of both spins, and are converged to about 5%, except beside narrow peaks and in dips. Those at the Fermi level are averaged over about 0.1 eV, so beside a steep edge they take in its tail.", "The rest of the states lies in shells that aren't named, such as most elements' outer s, or in no orbital, as between the atoms. Most metals' empty p shells aren't projected on, so their neighbours' counts and shares take in part of that weight.", "These states are calculated without spin–orbit coupling, which would split Pt 5d.", "The remaining notes are on the crystal's structure and ground state.", "r²SCAN can give a metal moments that are too large, or that the real one lacks, and can choose the wrong order."], "caution": "The crystal's structure or ground state is in some doubt; see the notes after the results.", "values": {"filled_shells": {"Ti 3d": {"electrons_per_atom": 2.9, "centre_eV": -2.35, "lower_mark_eV": -5.6, "upper_mark_eV": -0.3}, "Pt 5d": {"electrons_per_atom": 8.9, "centre_eV": -4.24, "lower_mark_eV": -6.0, "upper_mark_eV": -2.4}, "Zn 3d": {"electrons_per_atom": 10.0, "centre_eV": -7.61, "lower_mark_eV": -7.8, "upper_mark_eV": -6.5}}, "states_at_the_fermi_level_per_eV_per_atom": 0.64, "mean_states_per_eV_per_atom_in_ranges_from_the_fermi_level": {"−1.5 to 0 eV": 0.62, "−0.3 to 0 eV": 0.53, "0 to 0.3 eV": 0.69, "0 to 1.5 eV": 1.03}, "shares_at_the_fermi_level_percent": {"Ti 3d": 67, "Pt 5d": 21, "the rest": 12}, "states_at_the_fermi_level_per_eV_per_atom_of_its_element": {"Ti 3d": 1.03, "Pt 5d": 0.27, "Zn 3d": 0.017}}, "structure": {"cell": {"a": 3.986, "b": 7.62, "c": 11.992}, "sites": [["Ti", "2a", 0, 0, 0], ["Ti", "4i", 0, 0, 0.3305], ["Ti", "4j", 0.5, 0, 0.1635], ["Pt", "4h", 0, 0.2447, 0.5], ["Pt", "8l", 0, 0.2512, 0.1675], ["Zn", "2d", 0.5, 0, 0.5]], "relaxed_in": "r²SCAN", "starting_structure": "a calculated one from the Alexandria database"}, "ground_state": {"method": "r²SCAN", "program": "our DFT code", "energy_above_hull_meV_per_atom": 37, "magnetic_order": "antiferromagnetic", "kind_of_order_is_decided_in_this_method": false}, "notes_on_the_results": {"notes": ["Within 1.5 eV of the Fermi level the density of states, per eV and atom and averaged over about 0.1 eV, is highest (1.31) at +1.15 eV. Within 1.5 eV of the Fermi level it is lowest (0.43) at −0.45 eV.", "The remaining notes are on the crystal's structure and ground state.", "The magnetic order is undecided, since the lowest states are too close to rank with confidence."]}, "run_times": {"this_property": ["Our DFT code, r²SCAN single point with density of states (24 atoms, 135 k-points, 918-point k-mesh for the density of states, spin-polarised): 2.5 min on 16 vCPUs (AMD EPYC)."]}}